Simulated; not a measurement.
{"formula": "K2TiSi6O15", "space_group": "Cc", "property": "band gap", "method": {"name": "HSE06, without phonons or spin–orbit coupling, but for the values that name the coupling", "program": "dft"}, "notes": ["Coordinates of k are in the reciprocal axes of the conventional cell."], "values": {"band_gap_eV": 5.48, "gap_type": "direct", "valence_top_at": "zone-boundary point k = (0.5, 0.5, 0)", "conduction_bottom_at": "zone-boundary point k = (0.5, 0.5, 0)", "least_direct_gap_eV": 5.48, "band_gap_with_spin_orbit_eV": 5.48}, "structure": {"cell": {"a": 12.581, "b": 7.247, "c": 15.161, "beta": 106.51}, "sites": [["K", "4a", 0, 0.0631, 0], ["K", "4a", 0.0366, 0.3203, 0.3127], ["Ti", "4a", 0.2907, 0.252, 0.8847], ["Si", "4a", 0.0562, 0.2223, 0.7302], ["Si", "4a", 0.2246, 0.0424, 0.2177], ["Si", "4a", 0.2242, 0.4835, 0.5458], ["Si", "4a", 0.2672, 0.0692, 0.5283], ["Si", "4a", 0.3301, 0.4099, 0.25], ["Si", "4a", 0.4927, 0.0493, 0.0413], ["O", "4a", 0.0355, 0.3304, 0.6338], ["O", "4a", 0.0955, 0.0126, 0.7123], ["O", "4a", 0.0994, 0.431, 0.0312], ["O", "4a", 0.1455, 0.3281, 0.8103], ["O", "4a", 0.2052, 0.2683, 0.5117], ["O", "4a", 0.2245, 0.0511, 0.9372], ["O", "4a", 0.2352, 0.0348, 0.1128], ["O", "4a", 0.2336, 0.2582, 0.2506], ["O", "4a", 0.2905, 0.4089, 0.9875], ["O", "4a", 0.2924, 0.4772, 0.6539], ["O", "4a", 0.3088, 0.0934, 0.785], ["O", "4a", 0.3607, 0.4545, 0.8359], ["O", "4a", 0.402, 0.1033, 0.5552], ["O", "4a", 0.4423, 0.1763, 0.9538], ["O", "4a", 0.4397, 0.2873, 0.2542]], "relaxed_in": "r²SCAN", "starting_structure": "a measured one from the Crystallography Open Database"}, "ground_state": {"method": "r²SCAN", "program": "dft", "energy_above_hull_meV_per_atom": 0, "band_gap_eV": 4.08, "magnetic_order": "none"}, "notes_on_the_results": {"notes": ["The conduction bands are as low at the zone-boundary point k = (0.5, 0.5, −0.5), to within 0.01 eV.", "Spin–orbit coupling doesn't change the gap in r²SCAN on this structure, and so is taken not to change HSE06's."], "on_the_method": {"known_error": "In our tests on 35 oxides of early transition metals to which it gave over 4 eV, HSE06's gap was always wider than the measured one, mostly an edge of absorption, by 1.0 eV on average."}}, "run_times": {"this_property": ["HSE06 single point with band energies (48 atoms, 9 k-points, bands at 7 k-points): 96 s on 16 vCPUs (AMD EPYC).", "r²SCAN+SOC single point with band energies (48 atoms, 15 k-points, with a search for the band edges over many further k-points): 3.5 min on 16 vCPUs (AMD EPYC).", "Together these used 81 vCPU-minutes.", "Of these, the runs added for a study of the band edges with spin–orbit coupling (methods run: r²SCAN+SOC) used 55 vCPU-minutes.", "A calculation may also rest on runs that weren't added for it."]}}